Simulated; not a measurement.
{"formula": "CuSe6Cl2", "space_group": "P-1", "property": "relaxed structure and formation energy", "method": {"name": "r²SCAN+rVV10", "program": "dft", "known_error": "On crystals of molecules or chains in our tests, it missed measured formation enthalpies by 0.07 eV per atom and volumes by 3% on average. Its competing phases and elements may have used any of our builds. Put on one zero, their energies agreed within 0.13 meV per atom in nine of ten, but about one magnetic run in fifty ended in another state."}, "notes": ["The hull is built from a list of measured and predicted phases of these elements, in the same method. Most of those were relaxed by a learned potential and then loosely by DFT, which in a few left the potential's cell as it was.", "In our tests the cohesive energies of 22 transition metals missed by 0.4 eV per atom on average, and a compound carries its elements' errors in proportion.", "A label such as Se1 counts that element's sites, in the structure's order.", "The formation energy is relative to fcc Cu, trigonal Se and Cl₂ molecules.", "Our list of phases has no other structure of this formula, so none was compared.", "r²SCAN binds monovalent Cu in halides too weakly against divalent Cu and the metal, by 0.3 to 0.5 eV for each Cu atom in our tests against measurement. So it makes the real CuCl, CuBr and CuI unstable, and halides with less Cu too stable.", "Its gap is called direct or indirect in the zone of the magnetic cell, which is twice as large as the crystal's primitive cell and folds its bands.", "Without a U, the gap in r²SCAN+rVV10 of a compound with moments on an open d shell can be several times too narrow.", "r²SCAN+rVV10 can choose the wrong magnetic order, or give one to a crystal that really has none."], "caution": "Some of these results are doubtful; see the notes after them.", "values": {"formation_energy_eV_per_atom": -0.239, "energy_above_hull_meV_per_atom": 29, "cohesive_energy_eV_per_atom": 2.79, "band_gap_eV": 0.54, "gap_is_direct": false, "least_direct_gap_eV": 0.58, "density_g_per_cm3": 4.5, "volume_Å3_per_atom": 24.94, "magnetic_order": "antiferromagnetic", "kind_of_order_is_decided_in_this_method": true, "net_moment_μB_per_formula_unit": 0.0, "dimensions_of_bonding": 1, "is_polar": false, "nearest_neighbours_Å": {"Cu–Cl": 2.25, "Se–Se": 2.34}, "neighbours": {"Cu": "4 Cl (2 at 2.25 and 2 at 3.13 Å) and 2 Se at 2.46 Å [CuCl₂Se₂ square, angles 85 to 95°]", "Se1": "2 Se at 2.34 and 2.38 Å (98° apart)", "Se2": "2 Se at 2.38 Å and 1 Cu at 2.46 Å", "Se3": "2 Se at 2.34 and 2.38 Å (98° apart)", "Cl": "2 Cu at 2.25 and 3.13 Å (98° apart)"}, "lowest_mixture_of_other_formulas": [{"formula": "Se", "share_of_atoms": 0.667}, {"formula": "CuCl2", "space_group": "C2/m", "share_of_atoms": 0.333, "formation_energy_eV_per_atom": -0.804, "structure_is_from": "the Materials Project"}], "energy_above_that_mixture_meV_per_atom": 29}, "structure": {"cell": {"a": 4.102, "b": 7.599, "c": 7.828, "alpha": 68.15, "beta": 87.21, "gamma": 82.31}, "sites": [["Cu", "1a", 0, 0, 0], ["Se", "2i", 0.0687, 0.5215, 0.7688], ["Se", "2i", 0.1589, 0.726, 0.284], ["Se", "2i", 0.1753, 0.2194, 0.4795], ["Cl", "2i", 0.4068, 0.8629, 0.8691]], "relaxed_in": "r²SCAN+rVV10", "before_relaxation": {"source": "a calculated one, made by putting other elements into a structure from the Materials Project or the Crystallography Open Database and relaxing it with the learned potential PET-OMat", "space_group": "P-1", "cell": {"a": 4.979, "b": 7.673, "c": 7.966, "alpha": 69, "beta": 77.95, "gamma": 85.12}, "sites": [["Cu", "1a", 0, 0, 0], ["Se", "2i", 0.0161, 0.53, 0.7591], ["Se", "2i", 0.1533, 0.743, 0.2633], ["Se", "2i", 0.1655, 0.2356, 0.4731], ["Cl", "2i", 0.3314, 0.8965, 0.8243]]}}, "notes_on_the_results": {"notes": ["DFT reaches this structure both by itself and after a learned potential has taken the relaxation's first steps. No distortion of lower symmetry was looked for, except any that an order of spins or orbitals brings, so the crystal may be unstable against one.", "The crystal's relaxation moved far from the starting structure.", "Through its 2 Se and 4 Cl, Cu shares edges with 2 Cu.", "The strongest bonds, judged by their lengths, form chains, and the shortest contact between those is Cu–Cl at 3.13 Å."]}, "run_times": {"relaxation_and_ground_state": ["r²SCAN+rVV10 single point, 20 runs (spin-polarised): from 5 s (9 atoms, 48 k-points) to 40 s (18 atoms, 100 k-points, light settings) on 16 vCPUs, summing to 6.2 min.", "r²SCAN+rVV10 single point (9 atoms, 96 k-points, light settings): 18 s on 4 vCPUs (Intel Xeon).", "r²SCAN+rVV10 relaxation, 7 runs (spin-polarised): from 10 s (9 atoms, 48 k-points, 2 steps) to 72 s (18 atoms, 96 k-points, 6 steps) on 16 vCPUs, summing to 3.6 min.", "r²SCAN+rVV10 single point with band energies, 3 runs (18 atoms, 96 k-points, spin-polarised): from 23 s (bands at 31 k-points) to 2.6 min (bands at 186 k-points) on 16 vCPUs, summing to 3.7 min.", "Together these used 3.6 vCPU-hours."]}}